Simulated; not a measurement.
{"formula": "Ca4BiSbO", "space_group": "I4mm", "property": "large polarons", "method": {"name": "r²SCAN+rVV10, by Fröhlich's model and Feynman's solution of it, from the band masses, the Born charges and the vibrations at Γ, with the response to a field in r²SCAN", "program": "dft", "known_error": "In our tests on six simple semiconductors and halides, the electrons' coupling lay within 20% of the value that follows from measurements in five (listed by Devreese, arXiv:cond-mat/0004497) and was half of it in CuCl (whose measured phonon we took from memory), and holes, edges of d or f bands and compounds of Pb, Bi or Po weren't tested."}, "notes": ["Spin–orbit coupling is left out. Where an edge is made of the levels of Bi or Sb, other than s levels, it can change that carrier's mass severalfold, and the other values change with the mass.", "Masses are in electron masses, at the polar phonons' energy from each band edge, and α is the Fröhlich coupling. The model leaves out short-range forces, which can trap a carrier whatever its α.", "Here k is in the reciprocal vectors of the cell that is given.", "The remaining notes are on the crystal's structure and ground state.", "Without spin–orbit coupling, the gap in r²SCAN+rVV10 of a compound of Pb, Bi or Po can be far wider than the real one, as it is in PbTe and Bi₂Te₃.", "With spin–orbit coupling a gap in r²SCAN+rVV10 is usually too narrow, so it needn't be nearer the real one than the gap without."], "caution": "Some of these results are doubtful; see the notes after them.", "values": {"electron_frohlich_coupling": 0.84, "electron_polaron_binding_meV": 24, "electron_polaron_mass_m_e": 0.28, "hole_frohlich_coupling": 0.936, "hole_polaron_binding_meV": 27, "hole_polaron_mass_m_e": 0.39, "mean_longitudinal_polar_phonon_meV": 29}, "structure": {"cell": {"a": 4.687, "c": 16.396}, "sites": [["Ca", "2a", 0, 0, 0], ["Ca", "2a", 0, 0, 0.3306], ["Ca", "4b", 0, 0.5, 0.1594], ["Bi", "2a", 0, 0, 0.8015], ["Sb", "2a", 0, 0, 0.5223], ["O", "2a", 0, 0, 0.1531]], "relaxed_in": "r²SCAN+rVV10", "starting_structure": "a calculated one from the Alexandria database"}, "ground_state": {"method": "r²SCAN+rVV10", "program": "dft", "energy_above_hull_meV_per_atom": 0, "magnetic_order": "none"}, "notes_on_the_results": {"notes": ["ε∞ is 8.16 and ε₀ is 19.4, and 1/ε∞ − 1/ε₀, as a mean over directions, is 0.0707. The longitudinal polar modes that screen most lie between 19 and 48 meV.", "Electrons, at the zone-boundary point k = (0, 0, 1): the conductivity mass is 0.24, and α uses ⟨√m⟩² = 0.27. Summed over the polar modes, α is 0.84, and with a mean phonon of 29 meV the length √(ħ/2mω) is 22.0 Å. The polaron is bound by 24.5 meV, and its mass is 0.28. With the band's anisotropy, the coupling is taken to add to the polaron's mass as α = 0.95 would in a round band. By direction and band, the masses run from about 0.17 to 0.97 or more, so one mass stands for them only roughly.", "Holes, at Γ: the conductivity mass is 0.32, and α uses ⟨√m⟩² = 0.35, over 2 bands. Summed over the polar modes, α is 0.94, and with a mean phonon of 29 meV the length √(ħ/2mω) is 19.5 Å. The polaron is bound by 27.4 meV, and its mass is 0.39. With the band's anisotropy, the coupling is taken to add to the polaron's mass as α = 1.05 would in a round band. By direction and band, the masses run from about 0.11 to 0.89 or more, so one mass stands for them only roughly.", "With so narrow a calculated gap, ε∞ and a light band's mass can be far off, and the polarons' values with them."]}, "run_times": {"this_property": ["r²SCAN+rVV10 finite-difference Γ-point phonons with their ground state (7 atoms, 147 k-points): 57 s on 16 vCPUs (AMD EPYC).", "r²SCAN DFPT permittivity and Born charges with their ground state (7 atoms, 147 k-points, 1,176-point k-mesh for the density and further k-points of its own for the field's response): 87 s on 16 vCPUs (AMD EPYC).", "r²SCAN+rVV10 single point with band energies, 2 runs (7 atoms, 75 k-points, bands at 49 k-points): 14 to 17 s each on 4 vCPUs (AMD EPYC).", "Together these used 40 vCPU-minutes."]}}